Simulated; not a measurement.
{"formula": "Pa6NpN12", "space_group": "R-3", "property": "phonon spectrum", "method": {"name": "harmonic phonons by finite displacements in r²SCAN", "program": "The DFT code for the forces and phonopy 4.13 for the interpolation, with our own scripts for the force constants and sums", "known_error": "In our tests of r²SCAN on magnetic insulators, mostly with a U, the highest optical frequency at Γ, without any longitudinal shift, was typically 1% from the measured one and at worst 35% (17 crystals), and the entropy, which lacks the spins' part, up to 22% too low (4)."}, "notes": ["The force constants are from frozen waves at 4 distinct wavevectors, on a superlattice that is at least 13 Å across.", "The LO–TO splitting is from Born charges and ε∞ found by perturbation theory with PBEsol+U, on the crystal as relaxed in PBEsol+U, with a U of 4 eV on Np, so the longitudinal modes and the highest frequency are less sure than the rest.", "The sums over the modes are given whether or not the crystal survives to each temperature, and leave out anharmonicity, thermal expansion and the spins' part.", "An instability between the calculated wavevectors could be missed, as could a weak one to a uniform strain.", "The Debye temperature is that of a Debye spectrum with the same mean frequency, and can lie far from the usual one, which rests on the sound waves.", "The dispersion's lines are in the reciprocal axes of the conventional cell, and run from Γ up to the wave that doubles the primitive cell. A point with * is interpolated, which is least sure for the lowest branches, and can make a real mode imaginary. At ζ = 0 the longitudinal modes have their shift for that direction.", "Wavevectors q are in the reciprocal axes of the conventional cell. After ≡ comes the shortest equivalent one.", "The vibrations are calculated without spin–orbit coupling, which can shift them with such heavy atoms.", "We haven't tested the vibrations of any compound of Np, Pu, Am or Cm against measurement.", "The remaining notes are on the crystal's structure and ground state.", "Few compounds of Pa have been made, so a missing competing phase is likelier than usual.", "A partly filled 5f shell has several states in r²SCAN, and a calculation can end in one that is up to 0.1 eV per atom above the lowest, with another gap and another ranking of the magnetic orders.", "The ground state's moments on neptunium are the spins alone, without the orbital moments that spin–orbit coupling brings. The real moments on neptunium, and their order, may be quite different, or they may vanish.", "r²SCAN puts the filled 5f levels of neptunium too high and the empty ones too low, so the real gap may be much wider than r²SCAN's.", "With spin–orbit coupling a gap in r²SCAN is usually too narrow, so it needn't be nearer the real one than the gap without.", "r²SCAN can choose the wrong magnetic order, or give one to a crystal that really has none."], "caution": "The crystal's structure or ground state is in some doubt; see the notes after the results.", "structure": {"cell": {"a": 10.048, "c": 9.432}, "sites": [["Pa", "18f", 0.0477, 0.2558, 0.6558], ["Np", "3a", 0, 0, 0], ["N", "18f", 0.0329, 0.2252, 0.4005], ["N", "18f", 0.0401, 0.2075, 0.895]], "relaxed_in": "r²SCAN", "starting_structure": "a calculated one from the Alexandria database"}, "values": {"has_imaginary_modes": false, "highest_frequency_cm-1": 712, "optical_frequencies_at_gamma_cm-1": [102, 102, 109, 120, 120, 120, 129, 140, 146, 146, 151, 155, 155, 179, 186, 186, 189, 189, 272, 272, 277, 277, 289, 327, 327, 330, 343, 348, 365, 365, 372, 372, 384, 391, 391, 409, 410, 411, 411, 417, 417, 453, 464, 505, 505, 518, 518, 519, 621, 643, 643, 667, 667, 709], "frequencies_at_zone_boundary_cm-1": {"q = (1/2, 0, 1/2)": [70, 76, 77, 82, 101, 106, 107, 116, 120, 123, 128, 134, 136, 156, 157, 163, 172, 179, 188, 191, 208, 257, 286, 289, 296, 301, 311, 316, 319, 328, 334, 345, 348, 370, 377, 378, 392, 392, 409, 423, 430, 446, 447, 452, 460, 489, 493, 507, 526, 537, 597, 634, 646, 654, 660, 680, 711], "q = (0, 1/2, 1) ≡ (1/2, 1/2, 0)": [77, 85, 87, 96, 101, 105, 109, 114, 115, 118, 128, 132, 146, 151, 155, 162, 171, 176, 184, 189, 212, 260, 266, 285, 297, 304, 313, 316, 317, 322, 334, 336, 345, 362, 371, 375, 388, 392, 408, 412, 428, 440, 458, 464, 465, 478, 495, 508, 522, 540, 609, 624, 638, 665, 667, 683, 710], "q = (0, 0, 3/2) ≡ (0, 1, 1/2)": [89, 89, 96, 103, 103, 111, 114, 116, 117, 117, 122, 122, 128, 128, 173, 173, 174, 180, 180, 186, 195, 274, 277, 277, 291, 291, 301, 301, 309, 316, 335, 335, 362, 372, 376, 376, 379, 379, 404, 412, 412, 430, 430, 436, 477, 477, 526, 526, 531, 538, 581, 647, 660, 660, 676, 676, 703]}, "dispersion_cm-1": {"(ζ, 0, 0)": {"ζ = 0": [0, 0, 0, 102, 102, 109, 120, 120, 122, 129, 140, 146, 146, 151, 155, 155, 179, 186, 189, 189, 191, 272, 272, 277, 284, 289, 327, 327, 330, 343, 348, 365, 368, 372, 384, 391, 391, 409, 410, 411, 411, 414, 417, 453, 464, 498, 505, 518, 518, 519, 595, 621, 643, 660, 667, 667, 709], "ζ = 3/4*": [76, 82, 91, 93, 98, 107, 109, 113, 120, 123, 126, 137, 140, 142, 153, 164, 173, 177, 184, 196, 204, 265, 274, 279, 292, 301, 306, 318, 321, 327, 329, 342, 348, 360, 369, 379, 389, 394, 412, 416, 427, 429, 448, 457, 472, 481, 498, 515, 527, 534, 603, 624, 646, 654, 675, 680, 710], "ζ = 3/2": [77, 85, 87, 96, 101, 105, 109, 114, 115, 118, 128, 132, 146, 151, 155, 162, 171, 176, 184, 189, 212, 260, 266, 285, 297, 304, 313, 316, 317, 322, 334, 336, 345, 362, 371, 375, 388, 392, 408, 412, 428, 440, 458, 464, 465, 478, 495, 508, 522, 540, 609, 624, 638, 665, 667, 683, 710]}, "(ζ, ζ, 0)": {"ζ = 0": [0, 0, 0, 102, 102, 109, 120, 120, 122, 129, 140, 146, 146, 151, 155, 155, 179, 186, 189, 189, 191, 272, 272, 277, 284, 289, 327, 327, 330, 343, 348, 365, 368, 372, 384, 391, 391, 409, 410, 411, 411, 414, 417, 453, 464, 498, 505, 518, 518, 519, 595, 621, 643, 660, 667, 667, 709], "ζ = 1/3*": [60, 65, 94, 98, 104, 107, 113, 115, 118, 123, 124, 130, 138, 142, 163, 166, 174, 179, 183, 191, 207, 266, 273, 281, 294, 306, 309, 311, 319, 325, 332, 342, 345, 365, 369, 378, 391, 401, 410, 413, 423, 437, 457, 463, 473, 478, 492, 508, 518, 535, 606, 623, 646, 658, 670, 678, 712], "ζ = 1/2": [77, 85, 87, 96, 101, 105, 109, 114, 115, 118, 128, 132, 146, 151, 155, 162, 171, 176, 184, 189, 212, 260, 266, 285, 297, 304, 313, 316, 317, 322, 334, 336, 345, 362, 371, 375, 388, 392, 408, 412, 428, 440, 458, 464, 465, 478, 495, 508, 522, 540, 609, 624, 638, 665, 667, 683, 710]}, "(0, 0, ζ)": {"ζ = 0": [0, 0, 0, 102, 102, 111, 120, 120, 120, 129, 142, 146, 146, 151, 155, 155, 180, 186, 186, 189, 189, 272, 272, 277, 277, 327, 327, 330, 340, 343, 348, 365, 365, 372, 372, 385, 391, 391, 410, 411, 411, 417, 417, 453, 457, 505, 505, 518, 518, 519, 581, 641, 643, 643, 667, 667, 709], "ζ = 3/4*": [71, 71, 96, 96, 97, 98, 109, 109, 126, 127, 127, 137, 140, 151, 152, 152, 174, 174, 197, 197, 197, 275, 275, 282, 298, 298, 314, 322, 322, 334, 338, 338, 343, 359, 359, 393, 393, 400, 409, 409, 428, 447, 458, 458, 472, 472, 476, 530, 530, 530, 606, 622, 643, 643, 677, 677, 708], "ζ = 3/2": [89, 89, 96, 103, 103, 111, 114, 116, 117, 117, 122, 122, 128, 128, 173, 173, 174, 180, 180, 186, 195, 274, 277, 277, 291, 291, 301, 301, 309, 316, 335, 335, 362, 372, 376, 376, 379, 379, 404, 412, 412, 430, 430, 436, 477, 477, 526, 526, 531, 538, 581, 647, 660, 660, 676, 676, 703]}}, "density_of_states": {"bin_width_cm-1": 40, "percent_of_modes": [0, 3, 13, 10, 9, 1, 4, 9, 9, 8, 7, 6, 4, 3, 1, 2, 7, 2]}, "mean_frequency_cm-1": 326, "mean_frequency_by_element_cm-1": {"Pa": 142, "Np": 165, "N": 432}, "debye_temperature_of_the_mean_frequency_K": 626, "widest_gap_cm-1": 45, "branch_groups": [{"branches": 21, "range_cm-1": [0, 212], "kinetic_energy_percent": {"Pa": 82, "Np": 13}}, {"branches": 29, "range_cm-1": [257, 540], "kinetic_energy_percent": {"N": 96}}, {"branches": 1, "range_cm-1": [581, 609], "kinetic_energy_percent": {"N": 97}}, {"branches": 5, "range_cm-1": [618, 683], "kinetic_energy_percent": {"N": 98}}, {"branches": 1, "range_cm-1": [703, 712], "kinetic_energy_percent": {"N": 99}}], "zero_point_energy_meV_per_atom": 60.7, "vibrational_free_energy_meV_per_atom": {"50 K": 60, "100 K": 59, "200 K": 48, "298 K": 30, "600 K": -62, "1000 K": -241}, "vibrational_entropy_J_per_K_mol_atoms": {"50 K": 1.5, "100 K": 5.5, "200 K": 14.1, "298 K": 21.2, "600 K": 36.6, "1000 K": 48.8}, "isochoric_heat_capacity_J_per_K_mol_atoms": {"50 K": 3.5, "100 K": 8.7, "200 K": 16.1, "298 K": 19.8, "600 K": 23.4, "1000 K": 24.4}, "isochoric_specific_heat_at_298_K_J_per_g_K": 0.21, "mean_on_site_force_constant_N_per_m": {"Pa": 339, "Np": 493, "N": 169}, "rms_displacement_along_one_axis_at_298_K_Å": {"Pa": 0.052, "Np": 0.048, "N": 0.074}, "rms_displacement_along_one_axis_at_0_K_Å": {"Pa": 0.025, "Np": 0.023, "N": 0.056}, "rms_displacement_by_axis_at_298_K_Å": {"Pa": {"c": 0.052, "perpendicular to c": 0.052}, "Np": {"c": 0.05, "perpendicular to c": 0.046}, "N": {"c": 0.073, "perpendicular to c": 0.075}}}, "ground_state": {"method": "r²SCAN", "program": "dft", "energy_above_hull_meV_per_atom": 0, "magnetic_order": "antiferromagnetic"}, "notes_on_the_results": {"notes": ["The optical frequencies at Γ are without the shift of the longitudinal modes, which takes none above the highest.", "The zone's boundary is listed only where a wave doubles the cell. The softest mode there has 71% of its kinetic energy on Pa and 22% on Np.", "The forces are those of its calculated antiferromagnetic order at 0 K.", "The remaining notes are on the crystal's structure and ground state.", "The ground state's band edges weren't searched for again with spin–orbit coupling, so its gap with that may be too wide."]}, "run_times": {"this_property": ["r²SCAN single point, 92 runs (spin-polarised): from 2.1 min (38 atoms, 4×4×4 k-mesh) to 76 min (76 atoms, 32 k-points) on 16 vCPUs, summing to 21 h.", "PBEsol+U single point, 3 runs (38 atoms, spin-polarised): from 16 s (3×3×3 k-mesh) to 61 s (80 k-points) on 16 vCPUs, summing to 1.8 min.", "PBEsol+U search for the lowest filling of the orbitals (38 atoms, 9 k-points, spin-polarised, light settings): 81 s on 4 vCPUs (Intel Xeon).", "PBEsol+U relaxation (38 atoms, 3×3×3 k-mesh, spin-polarised, 9 steps): 2.6 min on 16 vCPUs (Intel Xeon).", "PBEsol+U single point with band energies, 3 runs (38 atoms, 80 k-points, spin-polarised): from 67 s (bands at 15 k-points) to 2.3 min (bands at 60 k-points) on 16 vCPUs (Intel Xeon), summing to 5.5 min.", "PBEsol+U DFPT permittivity and Born charges with their ground state (38 atoms, 32 k-points, 144-point k-mesh for the field's response in a reduced basis, spin-polarised): 11 min on 32 vCPUs (Intel Xeon).", "phonopy, phonon spectrum and thermal properties from given force constants (19 atoms): 5 s on 4 vCPUs (AMD EPYC).", "phonopy, phonon density of states from given force constants (19 atoms): 3 s on 4 vCPUs (AMD EPYC).", "phonopy, phonon dispersion from given force constants (19 atoms): 2 s on 4 vCPUs (AMD EPYC).", "Together these used 344 vCPU-hours."]}}